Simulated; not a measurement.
{"formula": "Ni3AgSb8", "space_group": "R-3", "property": "plasma frequency and Fermi velocity", "method": {"name": "r²SCAN", "program": "The DFT code and BoltzTraP2 26.3.1", "known_error": "In our tests on 28 metals, its plasma frequencies missed the measured ones by 13% in the median and were mostly too high, most of all in the magnets Fe and FeSn, at 1.7 and 2.6 times the measured."}, "notes": ["BoltzTraP2 interpolated the bands from 2682 irreducible k-points. The sums over the Fermi surface are at 300 K, without spin–orbit coupling. The plasma frequency is Drude's, unscreened. All electrons are taken to have one mean free path λ, which isn't calculated. Correlations that make electrons heavier are left out."], "structure": {"cell": {"a": 9.067, "c": 10.994}, "sites": [["Ni", "9d", 0.5, 0, 0.5], ["Ag", "3b", 0, 0, 0.5], ["Sb", "6c", 0, 0, 0.1313], ["Sb", "18f", 0.0072, 0.2697, 0.6301]], "relaxed_in": "r²SCAN", "starting_structure": "a calculated one, made by putting other elements into a structure from the Materials Project or the Crystallography Open Database and relaxing it with the learned potential PET-OMat"}, "values": {"plasma_frequency_eV": 3.14, "rms_fermi_velocity_1e5_m_per_s": 4.96, "resistivity_times_mean_free_path_1e-16_ohm_m2": 25.8, "lowest_plasma_frequency_eV": 3.12, "highest_plasma_frequency_eV": 3.19, "resistivity_times_mean_free_path_along_best_axis_1e-16_ohm_m2": 24.9, "resistivity_times_mean_free_path_along_worst_axis_1e-16_ohm_m2": 26.3}, "ground_state": {"method": "r²SCAN", "program": "dft", "energy_above_hull_meV_per_atom": 68, "magnetic_order": "none"}, "notes_on_the_results": {"notes": ["The plasma frequency is 3.12 eV in the ab plane and 3.19 along c, with a root mean square of 3.14. On their own k-mesh, these sums have 0.33 states per eV and atom at the Fermi level.", "The resistivity times λ is 26.3 × 10⁻¹⁶ Ω m² in the ab plane and 24.9 along c, with a harmonic mean of 25.8."]}, "run_times": {"this_property": ["r²SCAN single point with band energies, 11 runs (12 atoms, 196 k-points): from 10 s (bands at 46 k-points) to 77 s (bands at 1,136 k-points) on 16 vCPUs, summing to 7.4 min.", "BoltzTraP2, band interpolation and Boltzmann transport, 5 runs (12 atoms, 6 bands): from 2 s (46 irreducible k-points) to 45 s (2,682 irreducible k-points) on 4 vCPUs (AMD EPYC), summing to 61 s.", "Together these used 2.0 vCPU-hours."]}}